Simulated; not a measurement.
{"property": "binding energies and charge levels of a defect pair", "host": "β-Si₃N₄", "formula": "Si3N4", "space_group": "P6_3/m", "defect": "Si on a site of N next to Ti on a site of Si", "symbol": "Si_N–Ti_Si", "method": "The defects' values and the gaps are calculated by DFT, and not measured. The main ones are the hybrid HSE06's, with PBE0's and r²SCAN's beside them where those were obtained. The program is the DFT code, a plane-wave PAW code, at 420 eV, with one mean-value k-point in each supercell. In every functional the cell is held at r²SCAN's lattice, and the host's sites and the distances between them are r²SCAN's. At each charge r²SCAN relaxed many starts in the small cell (sites, bonds made or broken, spins and random moves), and the best of those in the main cell. HSE06 then relaxed the best few at the charges that might be stable, with further starts where a carrier might settle on one atom. PBE0, whose gap is wider, relaxed HSE06's lowest states again. Charged cells have Kumagai and Oba's correction (Phys. Rev. B 89, 195205), by our own code, with the static permittivity. Band edges are the perfect crystal's in the same functional, a hybrid's from a coarse mesh plus r²SCAN's change to a fine one, and they aren't shifted to the measured gap. As a check of the size, r²SCAN's lowest structures were relaxed again in the large cell. There is no spin–orbit coupling, dispersion term or vibrational energy. Each run's spin is collinear and fixed. Open shells with no net spin were tried only on dangling bonds in a covalent crystal, or where some moments had turned over by themselves. Holes on separate anions were mostly tried only with parallel spins, so their net spin is undecided.", "known_error": "Against 60 measured levels of pairs, most of them in Si and none a deep one in an oxide, this method's HSE06 missed by 0.09 eV on average and by at most 0.42, so close levels or spins may be in the wrong order, and 14 of the 60 came out metastable or at or beyond a band's edge. Against 18 measured binding energies HSE06 missed by 0.21 eV on average and by at most 0.74, nearly always binding too strongly. Other functionals' values weren't checked against measurements. Levels in wide-gap oxides and nitrides are probably less sure, since they move with the share of exact exchange. The large cell moved about 95% of r²SCAN's levels and bindings by 0.09 eV or less, though it tends to move a layered host's further. Searching 61 defects again, with three times the random moves, found a lower state in HSE06 for 5 of them, by 0.2 to 0.5 eV, and at 7 of 183 stable charges.", "definitions": "The two parts are nearest neighbours of their kinds of site, and an interstitial lies beside its partner or on an atom beside it. A binding energy is the separate parts' energy less the pair's, so it's positive where they attract. At a fixed charge the parts share it in the cheapest way that their counted states allow, which may leave a hole (h⁺) or an electron (e⁻) to the crystal. At a given Fermi level each has its own stable charge, and electrons come and go at that level. A neutral defect is the lowest of its neutral state and its charged ones with their carriers given to the crystal, at the band's edge or self-trapped. Each charge has the lowest sites, shape and spin that were found for it, so a level may join states on unlike sites. Levels are thermodynamic. Stable charges, structures and unlabelled values are HSE06's. A level at or just beyond an edge is of a localised state, and may lie inside the real gap, above all where HSE06's is too narrow. Another functional's values are for the same charges, from its own valence band, and may lie outside its own gap. They're left out where no such state was obtained in it, or its lowest isn't counted. A state isn't counted if a carrier has over 30% of its weight spread on the far half of the atoms, so shallow, hydrogen-like levels are missing, and such a donor or acceptor shows as charged across the gap. Nor is one in which the host breaks down at an extreme charge, by joining its anions with more holes than the parts bring or by further atoms leaving their sites, though most that have a milder charge's shape do count, as do most pairs with v_O at +2. Such states weren't searched in full. A state's energy is its cell's less the perfect cell's, with its electrons exchanged at the valence band's top and no reservoir for its atoms. Its nearest atoms are in Å from its middle. An atom's moment is the spin in its share of the cell, which can be a neighbour's dangling bond's. A small v is a vacancy.", "notes_with_values_in_HSE06_unless_they_name_another_method": ["Some of these results are doubtful; see the notes after them."], "band_gap_eV": {"HSE06": 5.78, "PBE0": 6.54, "r2SCAN": 4.99}, "binding_energies": {"at_fixed_charge": [{"reaction": "Si_N(+2) + Ti_Si(0) + h⁺ → Si_N–Ti_Si(+3)", "binding_eV": {"HSE06": 3.4}}, {"reaction": "Si_N(+2) + Ti_Si(0) → Si_N–Ti_Si(+2)", "binding_eV": {"HSE06": 1.89, "PBE0": 1.9, "r2SCAN": 1.62, "r2SCAN_in_the_large_cell": 1.62}}, {"reaction": "Si_N(+1) + Ti_Si(0) → Si_N–Ti_Si(+1)", "binding_eV": {"HSE06": 0.38, "PBE0": 0.38, "r2SCAN": 0.36, "r2SCAN_in_the_large_cell": 0.36}}, {"reaction": "Si_N(+1) + Ti_Si(-1) → Si_N–Ti_Si(0)", "binding_eV": {"HSE06": 1.37, "PBE0": 1.36, "r2SCAN": 1.58, "r2SCAN_in_the_large_cell": 1.56}}, {"reaction": "Si_N(-1) + Ti_Si(-1) → Si_N–Ti_Si(-2)", "binding_eV": {"HSE06": -0.21, "PBE0": -0.22, "r2SCAN": -0.11, "r2SCAN_in_the_large_cell": -0.2}}, {"reaction": "Si_N(-1) + Ti_Si(-2) → Si_N–Ti_Si(-3)", "binding_eV": {"HSE06": -0.32, "PBE0": -0.34, "r2SCAN": -0.1, "r2SCAN_in_the_large_cell": -0.07}}, {"reaction": "Si_N(-1) + Ti_Si(-2) + e⁻ → Si_N–Ti_Si(-4)", "binding_eV": {"HSE06": -0.08}}], "by_fermi_level_in_HSE06": [{"fermi_level": "the valence band's top", "reaction": "Si_N(+2) + Ti_Si(0) → Si_N–Ti_Si(+3) + e⁻", "binding_eV": {"HSE06": 3.4}}, {"fermi_level": "mid-gap", "reaction": "Si_N(+1) + Ti_Si(0) + e⁻ → Si_N–Ti_Si(0)", "binding_eV": {"HSE06": 0.66}}, {"fermi_level": "the conduction band's bottom", "reaction": "Si_N(-1) + Ti_Si(-2) + e⁻ → Si_N–Ti_Si(-4)", "binding_eV": {"HSE06": -0.08}}], "between_neutral_defects_in_HSE06": {"binding_eV": {"HSE06": 1.45}, "with_their_carriers_in_the_crystal": []}}, "stable_charges_in_HSE06": [3, 2, 1, 0, -2, -3, -4], "charge_transition_levels": [{"transition": "(+3/+2)", "above_valence_band_eV": {"HSE06": 1.51, "PBE0": 1.89, "r2SCAN": 0.82, "r2SCAN_in_the_large_cell": 0.89}, "below_conduction_band_in_HSE06_eV": 4.26}, {"transition": "(+2/+1)", "above_valence_band_eV": {"HSE06": 1.73, "PBE0": 2.12, "r2SCAN": 1.03, "r2SCAN_in_the_large_cell": 1.03}, "below_conduction_band_in_HSE06_eV": 4.04}, {"transition": "(+1/0)", "above_valence_band_eV": {"HSE06": 2.61, "PBE0": 2.99, "r2SCAN": 1.99, "r2SCAN_in_the_large_cell": 2.05}, "below_conduction_band_in_HSE06_eV": 3.17}, {"transition": "(0/-2)", "above_valence_band_eV": {"HSE06": 4.02, "PBE0": 4.41, "r2SCAN": 3.41, "r2SCAN_in_the_large_cell": 3.46}, "below_conduction_band_in_HSE06_eV": 1.75}, {"transition": "(-2/-3)", "above_valence_band_eV": {"HSE06": 5.5, "PBE0": 5.91, "r2SCAN": 4.74, "r2SCAN_in_the_large_cell": 4.65}, "below_conduction_band_in_HSE06_eV": 0.27}, {"transition": "(-3/-4)", "above_valence_band_eV": {"HSE06": 5.54, "PBE0": 5.92, "r2SCAN": 4.98, "r2SCAN_in_the_large_cell": 4.93}, "below_conduction_band_in_HSE06_eV": 0.24}], "levels_of_metastable_charges_between": [{"transition": "(0/-1)", "above_valence_band_eV": {"HSE06": 4.03, "PBE0": 4.41, "r2SCAN": 3.29, "r2SCAN_in_the_large_cell": 3.32}, "below_conduction_band_in_HSE06_eV": 1.75}, {"transition": "(-1/-2)", "above_valence_band_eV": {"HSE06": 4.02, "PBE0": 4.4, "r2SCAN": 3.54, "r2SCAN_in_the_large_cell": 3.59}, "below_conduction_band_in_HSE06_eV": 1.75}], "parts_alone": {"Si_N": {"stable_charges_in_HSE06": [2, 1, -1], "charge_transition_levels": [{"transition": "(+2/+1)", "above_valence_band_eV": {"HSE06": 0.22, "PBE0": 0.59, "r2SCAN": -0.24, "r2SCAN_in_the_large_cell": -0.23}, "below_conduction_band_in_HSE06_eV": 5.55}, {"transition": "(+1/-1)", "above_valence_band_eV": {"HSE06": 3.23, "PBE0": 3.62, "r2SCAN": 2.57, "r2SCAN_in_the_large_cell": 2.58}, "below_conduction_band_in_HSE06_eV": 2.54}], "levels_of_metastable_charges_between": [{"transition": "(+1/0)", "above_valence_band_eV": {"HSE06": 3.68, "PBE0": 4.06, "r2SCAN": 2.96, "r2SCAN_in_the_large_cell": 2.99}, "below_conduction_band_in_HSE06_eV": 2.1}, {"transition": "(0/-1)", "above_valence_band_eV": {"HSE06": 2.79, "PBE0": 3.18, "r2SCAN": 2.18, "r2SCAN_in_the_large_cell": 2.16}, "below_conduction_band_in_HSE06_eV": 2.99}]}, "Ti_Si": {"stable_charges_in_HSE06": [0, -1, -2], "charge_transition_levels": [{"transition": "(0/-1)", "above_valence_band_eV": {"HSE06": 3.6, "PBE0": 3.98, "r2SCAN": 3.22, "r2SCAN_in_the_large_cell": 3.24}, "below_conduction_band_in_HSE06_eV": 2.18}, {"transition": "(-1/-2)", "above_valence_band_eV": {"HSE06": 5.4, "PBE0": 5.79, "r2SCAN": 4.75, "r2SCAN_in_the_large_cell": 4.78}, "below_conduction_band_in_HSE06_eV": 0.38}]}}, "states": [{"method": "HSE06", "charge": 5, "stable_for_fermi_levels_eV": null, "net_spin_μB": 0, "structure": "One Ti lies between the sites, with 8 N at 2.30 to 2.91 Å and 2 Si at 2.76 to 2.97 Å. A 3-fold site of N is empty, 2.18 Å from the Ti. Of the host's other atoms, these have drawn together: Si–Si from 3.00 to 2.52 Å and Si–N from 3.11 to 1.90 Å.", "energy_eV": {"HSE06": -2112.359}, "of_which_Kumagai_Oba_correction_eV": 5.727}, {"method": "HSE06", "charge": 4, "stable_for_fermi_levels_eV": null, "net_spin_μB": 1, "structure": "One Ti lies between the sites, with 7 N at 2.38 to 3.00 Å and 5 Si at 2.76 to 3.06 Å. A 3-fold site of N is empty, 2.04 Å from the Ti. Of the host's other atoms, these have drawn together: Si–Si from 3.00 to 2.50 Å and N–Si from 3.11 to 1.88 Å. Its largest moments, in μB, are 1.05 on Ti.", "energy_eV": {"HSE06": -2114.128}, "of_which_Kumagai_Oba_correction_eV": 3.796}, {"method": "HSE06", "charge": 3, "stable_for_fermi_levels_eV": [0.0, 1.51], "net_spin_μB": 2, "structure": "One Ti lies between the sites, with 6 N at 2.47 to 2.61 Å and 6 Si at 2.71 to 3.12 Å. A 3-fold site of N is empty, 1.91 Å from the Ti. Of the host's other atoms, these have drawn together: N–Si from 3.11 to 1.88 Å and Si–Si from 3.00 to 2.50 Å. Its largest moments, in μB, are 1.72 on Ti.", "energy_eV": {"HSE06": -2114.519}, "of_which_Kumagai_Oba_correction_eV": 2.217, "nearest_atoms": ["Ti 0.94 -0.12 0.00", "Si -1.02 1.09 -1.41", "Si -1.02 1.09 1.42", "Si -0.76 -2.53 0.00"], "next_state_found": {"method": "HSE06", "higher_by_eV": {"HSE06": 0.42}, "net_spin_μB": 2, "structure": "One Si lies between the sites, with 4 N at 1.68 to 1.76 Å. One Ti lies between the sites, with 6 N at 2.40 to 2.71 Å and 6 Si at 2.71 to 3.07 Å. A 3-fold site of N is empty, 2.80 Å from the Si and 1.87 Å from the Ti. A 4-fold site of Si is empty, 1.07 Å from the Si and 2.16 Å from the Ti. The two empty sites are 1.73 Å apart. Those two atoms are 2.97 Å apart. Of the host's other atoms, these have drawn together: N–Si from 3.11 to 1.97 Å. Of the host's other atoms, these have drawn apart: Si–N from 1.73 to 2.67 Å. Its largest moments, in μB, are 1.72 on Ti."}}, {"method": "HSE06", "charge": 2, "stable_for_fermi_levels_eV": [1.51, 1.73], "net_spin_μB": 3, "structure": "One Ti lies between the sites, with 5 N at 2.34 to 2.75 Å and 4 Si at 2.56 to 2.98 Å. A 3-fold site of N is empty, 1.67 Å from the Ti. Of the host's other atoms, these have drawn together: N–Si from 3.11 to 1.91 Å and Si–Si from 3.00 to 2.50 Å. Its largest moments, in μB, are 2.15 on Ti, 0.17 on Si and 0.17 on Si.", "energy_eV": {"HSE06": -2113.009}, "of_which_Kumagai_Oba_correction_eV": 1.054, "nearest_atoms": ["Ti 0.81 -0.20 0.00", "Si -0.86 1.15 -1.40", "Si -0.86 1.15 1.41", "N 0.25 -1.98 1.42", "N 0.25 -1.98 -1.42", "Si -0.64 -2.43 0.00"], "next_state_found": {"method": "HSE06", "higher_by_eV": {"HSE06": 0.01}, "net_spin_μB": 1, "structure": "One Ti lies between the sites, with 4 Si at 2.47 to 2.87 Å and 6 N at 2.48 to 2.77 Å. A 3-fold site of N is empty, 1.65 Å from the Ti. Of the host's other atoms, these have drawn together: N–Si from 3.11 to 1.88 Å and Si–Si from 3.00 to 2.49 Å. Its largest moments, in μB, are 1.02 on Ti."}}, {"method": "HSE06", "charge": 1, "stable_for_fermi_levels_eV": [1.73, 2.61], "net_spin_μB": 0, "structure": "One Si lies 0.60 Å from a 3-fold site of N, with 1 N at 2.00 Å, 2 Si at 2.21 to 2.22 Å and 1 Ti at 2.42 Å. One Ti lies 0.92 Å from a 4-fold site of Si, with 4 N at 1.85 to 2.50 Å and 1 Si at 2.42 Å. Those two atoms are 2.42 Å apart.", "energy_eV": {"HSE06": -2111.277}, "of_which_Kumagai_Oba_correction_eV": 0.337, "nearest_atoms": ["Si 0.95 -0.71 0.26", "Ti -0.95 0.71 -0.26", "N -1.85 -0.90 -0.27", "N -0.25 1.24 -1.90", "N -0.34 1.31 1.41", "N 1.14 -0.88 2.25", "Si 2.99 -0.02 -0.25", "Si 0.93 -2.87 -0.25"], "next_state_found": {"method": "HSE06", "higher_by_eV": {"HSE06": 0.04}, "net_spin_μB": 0, "structure": "One Ti lies between the sites, with 4 Si at 2.29 to 2.63 Å and 5 N at 2.35 to 2.84 Å. A 3-fold site of N is empty, 1.50 Å from the Ti."}}, {"method": "HSE06", "charge": 0, "stable_for_fermi_levels_eV": [2.61, 4.02], "net_spin_μB": 1, "structure": "One Si lies between the sites, with 3 N at 1.85 to 1.99 Å. One Ti lies 0.82 Å from a 4-fold site of Si, with 4 N at 2.14 to 2.52 Å and 3 Si at 2.32 to 2.64 Å. A 3-fold site of N is empty, 3.54 Å from the Si and 1.01 Å from the Ti. Those two atoms are 2.64 Å apart. Its largest moments, in μB, are 0.86 on Ti.", "energy_eV": {"HSE06": -2108.669}, "of_which_Kumagai_Oba_correction_eV": 0, "nearest_atoms": ["Si -1.82 0.96 0.00", "Ti 0.61 -0.07 0.00", "Si 0.98 -2.55 0.00", "Si 2.93 -0.27 0.00", "N -1.59 -0.88 0.00", "N -0.42 1.17 -1.41", "N -0.42 1.17 1.41"], "next_state_found": {"method": "HSE06", "higher_by_eV": {"HSE06": 0.43}, "net_spin_μB": 1, "structure": "One Si lies 0.62 Å from a 3-fold site of N, with 2 N at 2.06 to 2.65 Å, 2 Si at 2.21 to 2.22 Å and 1 Ti at 2.37 Å. One Ti lies 0.92 Å from a 4-fold site of Si, with 4 N at 1.90 to 2.53 Å and 1 Si at 2.37 Å. Those two atoms are 2.37 Å apart. Its largest moments, in μB, are 0.78 on Ti."}}, {"method": "HSE06", "charge": -1, "stable_for_fermi_levels_eV": null, "net_spin_μB": 0, "structure": "One Ti lies 0.58 Å from a 4-fold site of Si, with 4 N at 1.85 to 2.49 Å and 1 Si at 2.26 Å. One Si lies between the sites, with 2 Si at 2.17 Å and 1 Ti at 2.26 Å. A 3-fold site of N is empty, 2.32 Å from the Ti and 1.00 Å from the Si. Those two atoms are 2.26 Å apart.", "energy_eV": {"HSE06": -2104.644}, "of_which_Kumagai_Oba_correction_eV": 0.079}, {"method": "HSE06", "charge": -2, "stable_for_fermi_levels_eV": [4.02, 5.5], "net_spin_μB": 1, "structure": "One Ti lies 0.61 Å from a 4-fold site of Si, with 4 N at 1.93 to 2.47 Å and 1 Si at 2.36 Å. One Si lies between the sites, with 3 Si at 2.18 to 2.60 Å and 1 Ti at 2.36 Å. A 3-fold site of N is empty, 2.35 Å from the Ti and 1.11 Å from the Si. Those two atoms are 2.36 Å apart. Its largest moments, in μB, are 0.81 on Ti.", "energy_eV": {"HSE06": -2100.622}, "of_which_Kumagai_Oba_correction_eV": 0.556, "nearest_atoms": ["Ti -0.16 -1.51 0.00", "Si 0.63 0.70 0.00", "Si -0.45 1.78 -1.55", "Si -0.45 1.78 1.55", "N 0.61 -1.63 1.77", "N 0.61 -1.63 -1.77", "N -2.09 -1.72 -0.02"], "next_state_found": {"method": "HSE06", "higher_by_eV": {"HSE06": 0.29}, "net_spin_μB": 1, "structure": "One Si lies between the sites, with 1 N at 1.98 Å, 1 Ti at 2.38 Å and 1 Si at 2.45 Å. One Ti lies 0.45 Å from a 4-fold site of Si, with 3 N at 2.01 to 2.13 Å and 3 Si at 2.38 to 2.56 Å. A 3-fold site of N is empty, 2.29 Å from the Si and 1.29 Å from the Ti. Those two atoms are 2.38 Å apart. Its largest moments, in μB, are 0.75 on Ti."}}, {"method": "HSE06", "charge": -3, "stable_for_fermi_levels_eV": [5.5, 5.54], "net_spin_μB": 0, "structure": "One Si lies between the sites, with 1 N at 1.99 Å and 1 Ti at 2.30 Å. One Ti lies 0.46 Å from a 4-fold site of Si, with 3 N at 2.04 to 2.17 Å and 3 Si at 2.30 to 2.56 Å. A 3-fold site of N is empty, 2.41 Å from the Si and 1.35 Å from the Ti. Those two atoms are 2.30 Å apart.", "energy_eV": {"HSE06": -2095.12}, "of_which_Kumagai_Oba_correction_eV": 1.398, "nearest_atoms": ["Si 1.46 -0.11 -0.36", "Ti -0.80 0.34 -0.43", "Si -0.69 0.70 2.11", "Si -0.49 -1.84 0.63", "N 0.83 1.77 -0.60", "N -2.16 1.84 -0.63", "N -0.93 -0.43 -2.32"], "next_state_found": {"method": "HSE06", "higher_by_eV": {"HSE06": 0.0}, "net_spin_μB": 2, "structure": "One Si lies between the sites, with 1 N at 1.96 Å and 1 Ti at 2.45 Å. One Ti lies 0.62 Å from a 4-fold site of Si, with 4 N at 2.00 to 2.56 Å and 3 Si at 2.43 to 2.48 Å. A 3-fold site of N is empty, 2.26 Å from the Si and 1.31 Å from the Ti. Those two atoms are 2.45 Å apart. Its largest moments, in μB, are 0.84 on Ti and 0.56 on Si."}}, {"method": "HSE06", "charge": -4, "stable_for_fermi_levels_eV": [5.54, 5.78], "net_spin_μB": 1, "structure": "One Si lies between the sites, with 1 N at 2.04 Å, 1 Ti at 2.34 Å and 2 Si at 2.55 to 2.61 Å. One Ti lies 0.63 Å from a 4-fold site of Si, with 4 N at 2.06 to 2.50 Å and 4 Si at 2.34 to 2.64 Å. A 3-fold site of N is empty, 2.37 Å from the Si and 1.31 Å from the Ti. Those two atoms are 2.34 Å apart. Of the host's other atoms, these have drawn together: N–Si from 3.11 to 2.02 Å. Its largest moments, in μB, are 0.69 on Ti.", "energy_eV": {"HSE06": -2089.585}, "of_which_Kumagai_Oba_correction_eV": 2.664, "nearest_atoms": ["Si 1.39 -0.26 -0.53", "Ti -0.86 0.37 -0.33", "Si -0.57 0.81 2.15", "Si -0.36 -1.77 0.68", "N 0.95 1.73 -0.60", "N -2.08 2.01 -0.58", "N -1.20 -0.29 -2.38"], "next_state_found": {"method": "HSE06", "higher_by_eV": {"HSE06": 0.08}, "net_spin_μB": 1, "structure": "One Si lies between the sites, with 3 Si at 2.18 to 2.63 Å, 1 Ti at 2.60 Å and 1 N at 2.72 Å. One Ti lies 0.42 Å from a 4-fold site of Si, with 5 N at 1.92 to 2.76 Å. A 3-fold site of N is empty, 1.66 Å from the Si and 2.96 Å from the Ti. Those two atoms are 2.60 Å apart. Of the host's other atoms, these have drawn together: Si–Si from 3.05 to 2.38 Å. Of the host's other atoms, these have drawn apart: Si–N from 1.74 to 2.59 Å. Its largest moments, in μB, are 0.79 on Ti and 0.11 on Si."}}, {"method": "HSE06", "charge": -5, "stable_for_fermi_levels_eV": null, "net_spin_μB": 0, "structure": "One Si lies between the sites, with 4 Si at 2.27 to 2.61 Å, 1 Ti at 2.37 Å and 3 N at 2.75 to 2.91 Å. One Ti lies 0.45 Å from a 4-fold site of Si, with 3 N at 1.98 to 2.15 Å and 2 Si at 2.37 to 2.55 Å. A 3-fold site of N is empty, 2.49 Å from the Si and 1.43 Å from the Ti. Those two atoms are 2.37 Å apart. Of the host's other atoms, these have drawn together: Si–N from 3.11 to 1.97 Å. Of the host's other atoms, these have drawn apart: Si–N from 1.73 to 2.65 Å.", "energy_eV": {"HSE06": -2083.621}, "of_which_Kumagai_Oba_correction_eV": 4.197}, {"method": "HSE06", "charge": -6, "stable_for_fermi_levels_eV": null, "net_spin_μB": 1, "structure": "One Si lies between the sites, with 4 Si at 2.25 to 2.52 Å, 1 Ti at 2.37 Å and 2 N at 2.74 to 2.78 Å. One Ti lies 0.56 Å from a 4-fold site of Si, with 4 N at 2.09 to 2.72 Å and 4 Si at 2.37 to 2.62 Å. A 3-fold site of N is empty, 2.47 Å from the Si and 1.33 Å from the Ti. Those two atoms are 2.37 Å apart. Of the host's other atoms, these have drawn together: Si–N from 3.11 to 1.90 Å. Of the host's other atoms, these have drawn apart: Si–N from 1.73 to 2.75 Å. Its largest moments, in μB, are 0.69 on Ti.", "energy_eV": {"HSE06": -2077.582}, "of_which_Kumagai_Oba_correction_eV": 6.276}, {"method": "HSE06", "charge": -7, "stable_for_fermi_levels_eV": null, "net_spin_μB": 0, "structure": "One Si lies between the sites, with 4 Si at 2.23 to 2.53 Å, 1 Ti at 2.34 Å and 2 N at 2.76 to 2.79 Å. One Ti lies 0.64 Å from a 4-fold site of Si, with 4 N at 2.15 to 2.68 Å and 4 Si at 2.34 to 2.50 Å. A 3-fold site of N is empty, 2.47 Å from the Si and 1.27 Å from the Ti. Those two atoms are 2.34 Å apart. Of the host's other atoms, these have drawn together: Si–N from 3.11 to 1.86 Å. Of the host's other atoms, these have drawn apart: Si–N from 1.73 to 2.79 Å.", "energy_eV": {"HSE06": -2070.603}, "of_which_Kumagai_Oba_correction_eV": 8.695}], "search": {"charges_tried": [-7, -6, -5, -4, -3, -2, -1, 0, 1, 2, 3, 4, 5], "r2SCAN_relaxations_in_the_small_cell": 760, "r2SCAN_relaxations_in_the_main_cell": 107, "HSE06_relaxations": 63}, "host_crystal": {"lattice": "relaxed in r²SCAN", "primitive_cell_Å": ["0.0000 0.0000 -2.9056", "3.8027 -6.5865 0.0000", "-7.6055 0.0000 0.0000"], "atoms_Å": ["Si -4.0126 -3.9121 -2.1792", "Si 0.2099 -2.6744 -0.7264", "Si 1.3817 -5.4311 -0.7264", "Si -5.1844 -1.1554 -2.1792", "Si -2.2112 -1.5190 -2.1792", "Si -1.5916 -5.0676 -0.7264", "N -3.8027 -2.1955 -2.1792", "N 0.0000 -4.3910 -0.7264", "N -2.4278 -4.6168 -2.1792", "N -1.3750 -1.9697 -0.7264", "N -4.8211 -4.4109 -0.7264", "N 1.0184 -2.1756 -2.1792", "N 1.4094 -6.3806 -2.1792", "N -5.2121 -0.2059 -0.7264"], "static_permittivity_in_r2SCAN_xx_yy_zz": [7.7, 7.7, 7.7], "supercells": {"small": {"atoms": 84, "nearest_image_Å": 9.6}, "main": {"atoms": 168, "nearest_image_Å": 13.2, "matrix": [[0, 2, 1], [0, 1, -1], [-4, -1, 0]], "k_point": [0.105, -0.188, -0.292]}, "large": {"atoms": 336, "nearest_image_Å": 16.3}}}, "notes_on_the_results": {"notes_with_values_in_HSE06_unless_they_name_another_method": ["Si_N–Ti_Si(+2) has another spin within 0.1 eV, so its spin is undecided.", "Si_N–Ti_Si(-3) has another spin within 0.1 eV, so its spin is undecided.", "Si_N–Ti_Si(-3) has more electrons than such parts usually hold, near the conduction band, so some may be the host's own.", "Si_N–Ti_Si(-4) has more electrons than such parts usually hold, near the conduction band, so some may be the host's own.", "Si_N–Ti_Si(-4) has a charge correction of 2.7 eV, so its energy is less sure.", "As the cell gives it, Si_N would also take the charge -3 within 0.3 eV of the conduction band. That isn't counted, as those electrons may be the host's own, and so may those of any level as near to that band.", "Si_N(-5) has a state in which atoms of the host have left their sites to take the further electrons, which isn't counted. It would lie under the more positive charges for a Fermi level above 5.75 eV.", "Si_N(+3) has a state in which atoms of the host have joined or left their sites to take the further holes, which isn't counted. It would lie under the less positive charges for a Fermi level below 0.23 eV."]}, "run_times": ["search of many r²SCAN relaxations, four at a time, in the small cell, 16 runs (84 atoms): 503 to 2,041 s each on 16 vCPUs (AMD EPYC).", "r²SCAN relaxation, in the main cell, 112 runs: 42 to 361 s each on 8 vCPUs (AMD EPYC, Intel Xeon).", "HSE06 band edges, in the primitive cell (14 atoms): 13 s on 32 vCPUs (AMD EPYC).", "r²SCAN band edges, in the primitive cell, 2 runs (14 atoms): 4 to 16 s each on 32 vCPUs (AMD EPYC).", "HSE06 relaxation, in the main cell, 64 runs: 5 to 21 s each on one H100.", "r²SCAN relaxation, in the large cell: 35 s on 32 vCPUs (AMD EPYC).", "r²SCAN relaxation, in the large cell, 9 runs: 6 to 11 s each on one H100.", "PBE0 relaxation, in the main cell, 10 runs: 5 to 8 s each on one H100.", "PBE0 band edges, in the primitive cell (14 atoms): 11 s on 32 vCPUs (AMD EPYC)."]}